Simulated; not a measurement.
{"formula": "AuAsO4", "space_group": "C2/c", "property": "relaxed structure and formation energy", "method": {"name": "r²SCAN", "program": "our DFT code", "known_error": "On oxides and halides in our tests, it missed measured formation enthalpies by 0.07 eV per atom and volumes by 1% on average. Its competing phases and elements may have used one too. Put on one zero, their energies agreed within 0.13 meV per atom in nine of ten, but about one magnetic run in fifty ended in another state."}, "notes": ["A learned potential took the relaxation's first steps, and DFT finished it. No distortion of lower symmetry was looked for, except any that an order of spins or orbitals brings, so the crystal may be unstable against one.", "The values with spin–orbit coupling rest on a further run, with no atom moved. All the others leave it out. In our tests on six compounds, our DFT code and VASP differed by 0.01 eV per atom on average in the coupling's effect on the formation energy.", "The hull is built from a list of measured and predicted phases of these elements, in the same method. Most of those were relaxed by a learned potential and then loosely by DFT, which in a few left the potential's cell as it was.", "In our tests the cohesive energies of 22 transition metals missed by 0.4 eV per atom on average, and a compound carries its elements' errors in proportion.", "A label such as O1 counts that element's sites, in the structure's order.", "The formation energy is relative to fcc Au, black As (not its usual form) and O₂ molecules.", "Our list of phases has no other structure of this formula, so none was compared.", "In our tests on compounds of Rh, Ir, Pd, Pt or Au with oxygen or a halogen, the gap in r²SCAN was typically 30 to 50% narrower than HSE06's, which may itself be too wide."], "values": {"formation_energy_eV_per_atom": -0.81, "energy_above_hull_meV_per_atom": 0, "cohesive_energy_eV_per_atom": 3.75, "band_gap_eV": 2.37, "gap_is_direct": false, "least_direct_gap_eV": 2.44, "density_g_per_cm3": 6.06, "volume_Å3_per_atom": 15.35, "magnetic_order": "none", "formation_energy_with_spin_orbit_eV_per_atom": -0.825, "band_gap_with_spin_orbit_eV": 2.39, "least_direct_gap_with_spin_orbit_eV": 2.46, "dimensions_of_bonding": 3, "is_polar": false, "nearest_neighbours_Å": {"As–O": 1.7, "Au–O": 1.98}, "neighbours": {"Au": "4 O (2 at 1.98 and 2 at 1.99 Å) [AuO₄ square]", "As": "4 O at 1.70 Å [AsO₄ tetrahedron, angles 105 to 117°]", "O1": "1 As at 1.70 Å and 1 Au at 1.99 Å (As–O–Au 117°)", "O2": "1 As at 1.70 Å and 1 Au at 1.98 Å (As–O–Au 123°)"}, "lowest_mixture_of_other_formulas": [{"formula": "As2O5", "space_group": "P2_12_12_1", "share_of_atoms": 0.583, "formation_energy_eV_per_atom": -1.209, "structure_is_from": "the Materials Project"}, {"formula": "Au2O3", "space_group": "Fdd2", "share_of_atoms": 0.417, "formation_energy_eV_per_atom": -0.144, "structure_is_from": "the Materials Project"}], "energy_above_that_mixture_meV_per_atom": -45}, "structure": {"cell": {"a": 8.031, "b": 5.879, "c": 7.849, "beta": 96.33}, "sites": [["Au", "4c", 0.25, 0.25, 0], ["As", "4e", 0, 0.0658, 0.25], ["O", "8f", 0.0212, 0.2291, 0.0743], ["O", "8f", 0.1808, 0.0861, 0.7826]], "relaxed_in": "r²SCAN", "before_relaxation": {"source": "a calculated one from the Materials Project", "space_group": "C2/c", "cell": {"a": 8.048, "b": 5.85, "c": 7.853, "beta": 96.06}, "sites": [["Au", "4c", 0.25, 0.25, 0], ["As", "4e", 0, 0.0646, 0.25], ["O", "8f", 0.0204, 0.2298, 0.0732], ["O", "8f", 0.1815, 0.0881, 0.7811]]}}, "notes_on_the_results": {"notes": ["Through its 4 O, Au shares corners with 4 As. Through its 4 O, As shares corners with 4 Au.", "The relaxed crystal is itself among the listed phases, one from the Materials Project, and the Materials Project or the COD lists a sample in its space group.", "No moments survive from a start with parallel spins.", "The band gap is indirect, from the zone-boundary point k = (1, 0, 0) to a point near k = (0.86, 0, −0.33). The least direct gap lies at the zone-boundary point k = (1, 0, 0). Here k is in the reciprocal axes of the conventional cell."]}, "run_times": {"relaxation_and_ground_state": ["Our DFT code, r²SCAN single point, 3 runs (12 atoms): from 6 s (32 k-points) to 18 s (240 k-points) on 4 vCPUs (AMD EPYC), summing to 35 s.", "Our DFT code, r²SCAN relaxation (12 atoms, 48 k-points, 8 steps): 18 s on 4 vCPUs (AMD EPYC).", "Our DFT code, r²SCAN single point with band energies (12 atoms, 48 k-points, bands at 117 k-points): 7 s on 16 vCPUs (AMD EPYC).", "Our DFT code, r²SCAN single point with band energies, 2 runs (12 atoms, 48 k-points): 8 s (bands at 15 k-points) and 9 s (bands at 35 k-points) on 4 vCPUs (AMD EPYC).", "Our DFT code, r²SCAN+SOC single point with band energies (12 atoms, 32 k-points, bands at 13 k-points): 7 s on 16 vCPUs (AMD EPYC).", "Together these used 8.4 vCPU-minutes."]}}